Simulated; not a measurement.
{"formula": "BiCuS2", "space_group": "Pnma", "property": "point defect", "of": {"defect": "Mg on Cu's site"}, "method": {"name": "HSE06 supercell at one k-point, with the atoms held where r²SCAN+rVV10 left them after a search in PBEsol, and corrected for its size", "program": "VASP 6.6.1, with our DFT code for the band gap and the permittivities, and pydefect 0.10.1 for the correction", "known_error": "Twenty donors' levels were 0.13 eV from measured ones on average, but the eight deeper than 0.1 eV were 0.3 off and the worst 1.2."}, "notes": ["Charges from +1 to −1 were calculated, in a supercell of 64 atoms whose images lie 9.9 Å apart. There, at one mean-value k-point, away from Γ, VASP relaxed ten defect structures with PBEsol, and then, with r²SCAN+rVV10, the best at each charge that the defect held. A relaxation stops, often at its first step in the second functional, once it is predicted to gain under 4 meV more in the first or 8 meV in the second, and that gain is counted. One that runs out of steps may have up to 50 meV left. The size correction (after Kumagai and Oba) uses a static permittivity of 17 to 38 by axis.", "Only the nearest neighbours are listed, so longer bonds may be left out.", "The remaining notes are on the crystal's structure and ground state.", "r²SCAN+rVV10 puts Cu's and Ag's filled d levels too high, so such a compound's gap is typically 0.6 to 1.1 eV too narrow, and can close.", "With spin–orbit coupling a gap in r²SCAN+rVV10 is usually too narrow, so it needn't be nearer the real one than the gap without."], "caution": "Some of these results are doubtful; see the notes after them.", "structure": {"cell": {"a": 6.18, "b": 3.891, "c": 14.362}, "sites": [["Bi", "4c", 0.2323, 0.25, 0.0623], ["Cu", "4c", 0.2443, 0.25, 0.8285], ["S", "4c", 0.1389, 0.25, 0.4011], ["S", "4c", 0.377, 0.25, 0.6804]], "relaxed_in": "r²SCAN+rVV10", "starting_structure": "a measured one from the Crystallography Open Database"}, "values": {"host_band_gap_eV": 1.3, "stable_charges": [1, 0], "further_charges_may_be_stable": true, "transition_levels": [{"charges": "+1/0", "above_valence_band_eV": null, "below_conduction_band_eV": null}]}, "ground_state": {"method": "r²SCAN+rVV10", "program": "our DFT code", "energy_above_hull_meV_per_atom": 0, "magnetic_order": "none"}, "notes_on_the_results": {"notes": ["VASP then ran HSE06 on two of the defect's structures and on the perfect cell, with the atoms held. Those are the states that were stable in r²SCAN or might become so, and the hybrid hasn't tested any other charge. The valence-band top is the perfect cell's highest level, moved by r²SCAN's step from its k-point to the true top, and the gap of 1.3 eV is HSE06's by our DFT code. These values leave out spin–orbit coupling, which narrows the ground state's gap by 0.17 eV.", "A carrier is widely spread in the hybrid. In so small a cell its exchange with itself and the size correction then make its level too deep, so that isn't settled.", "As the Fermi level rises through the gap, the defect's charge goes from +1 to 0. (+1/0) isn't settled, and came out 1.06 eV above the valence-band top and 0.24 eV below the conduction-band bottom. No negative state was found to be stable in the gap.", "Counting from the valence-band top, the study from r²SCAN+rVV10's energies, in the same gap, has (+1/0) at 1.12 eV.", "At a charge of +1, it has 4 S at 2.37 to 2.44 Å, where Cu had 4 S at 2.27 to 2.32 Å. At a charge of 0, with one unpaired electron and 59% of the atoms' spin on eight Bi, it has 4 S at 2.38 to 2.43 Å, where Cu had 4 S at 2.27 to 2.32 Å.", "At a charge of 0 a carrier has a wide orbital, which in so small a cell gains up to 0.09 eV too much by exchange with itself, so it may be bound that much less.", "At a charge of −1 the extra electrons spread widely from each of the search's usual starting structures that settled in PBEsol, whose conduction band lies too low. So four distorted starting structures were relaxed again at a k-point where that band lies 0.46 eV higher. None gave a settled structure with those electrons localised in the gap. A DX centre isn't ruled out."]}, "run_times": {"this_property": ["Our DFT code, r²SCAN single point, 2 runs (16 atoms): 7 s (24 k-points) and 14 s (112 k-points) on 4 vCPUs (AMD EPYC).", "Our DFT code, r²SCAN single point with band energies, 2 runs (16 atoms, 80 k-points): 9 s (bands at 52 k-points) and 12 s (bands at 103 k-points) on 16 vCPUs (AMD EPYC).", "Our DFT code, r²SCAN single point with band energies, 2 runs (16 atoms): 16 s (80 k-points, bands at 22 k-points) and 18 s (64 k-points, bands at 4 k-points) on 4 vCPUs (AMD EPYC).", "Our DFT code, HSE06 single point with band energies (16 atoms, 64 k-points, bands at 5 k-points): 2.5 min on 32 vCPUs (AMD EPYC).", "Our DFT code, r²SCAN DFPT Γ-point phonons, permittivity and Born charges with their ground state (16 atoms, 80 k-points, 288-point k-mesh for the density and further k-points of its own for the field's response): 4.0 min on 16 vCPUs (AMD EPYC).", "pydefect, finite-size charge corrections, 11 runs: 2 to 4 s each on 4 vCPUs, summing to 31 s.", "Its runs, timed or not, include those on the perfect crystal, and the semilocal search for the defect's structures."]}}